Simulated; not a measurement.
{"step": "Al(C2H5)(EtCp)* → Al(C2H5)* + (EtCp)*", "abbreviations": {"EtCp": "ethylcyclopentadienyl, C7H9"}, "face": "NiAl(110)", "about": "Part of a network of reactions for the thermal atomic layer deposition of NiAl on itself. The slab was cut from the crystal at rev-vdW-DF2's lattice (a = 2.881 Å), and is 6.2 Å thick, with its lowest 50% of atoms held and Al and Ni outermost. In rev-vdW-DF2 it had the lowest surface energy of 8 endings of 5 low-index faces that aren't polar, each in its smallest cell, at chemical potentials midway between those of the film's equilibria with its two neighbouring solids. In rev-vdW-DF2's tests of this slab with Cl, CO and an adatom, a finer k-mesh than the energies' moved an energy of adsorption by up to 0.02 eV (1.2%), a wider cell (where the site was the same) by 0.01 eV (1.1%), and more held layers by 0.04 eV (2.9%), where the percentages are of those energies' mean size.", "method": "Plane-wave PAW DFT in our DFT code. rev-vdW-DF2 made the structures and vibrations, from starts that learned potentials proposed, and r²SCAN+rVV10, optB88-vdW and RPBE are single points on those structures. optB88-vdW is close kin to rev-vdW-DF2, so their agreement shows little, and RPBE has no dispersion, so it binds large fragments too weakly. A star marks what is adsorbed. Each fragment is alone in its cell on a clean face, where a film that grows is crowded and rough. Energies are electronic, with no zero-point energy unless they say so. The slab is Al56Ni56, with its lowest 56 atoms held, in a cell of 1.64 nm² by 25 Å, with a dipole correction. Its k-mesh is 2×2 shifted for structures and 3×3 for energies, which are extrapolated from a Gaussian smearing of 0.2 eV. Each energy had a search for lower electronic states. rev-vdW-DF2's also tested for a magnet, and the other methods have spin only where it found one. Wavenumbers are with the slab held still, so by the reduced mass the stretch of a bond to one of its atoms is too low, by up to about half where that atom is much the lighter. Reactants and products are each at their lowest found, and apart, from runs that aren't among those timed here. Atoms count as bonded within 1.22 times the sum of their covalent radii plus 0.1 Å, and hollows of different stacking aren't told apart.", "search": "The learned potential PET-MAD began 32 scans, and refined the lowest, which it also tried at 24 other places. Another learned potential climbed from 32 copies of the lowest tops. DFT tried 3 of the lowest paths, and a lower one may exist. Moves between sites and conformers are taken to be faster than the step. One calculator jumped between all these structures, which is the likely cause of any warning on its trajectory's energy.", "known_errors": ["Against 15 barriers of small molecules on Ru, Rh, Ir and NiAl, derived from measurements (three are those of functionals that match molecular beams, one of them RPBE), the mean absolute error was 0.41 eV (46% of the mean size) in rev-vdW-DF2, 0.50 (55%) in r²SCAN+rVV10, 0.35 (39%) in optB88-vdW and 0.16 (18%) in RPBE. On average rev-vdW-DF2 put the 7 from the gas 0.56 eV (77%) too low, the 5 splittings on the surface 0.29 eV (31%) too low and the 3 recombinations 0.28 eV (22%) too high. In rev-vdW-DF2, 29 differences between them of over 0.2 eV (0.87 on average) were 58% off, and 86% had the right sign. So rev-vdW-DF2 missed our pass mark (0.2 eV and 25%, with differences under 50% off and 85% right in sign). RPBE met it. Trends between faces are barely tested. No measured case had a halogen, a precursor or a large ligand, or was on Mo or a silicide.", "In all 26 whole reactions that were checked against tabulated enthalpies (of metal halides, carbonyls and RuO₄), all four methods put the way from the gaseous precursor to the film too far uphill, by a mean 1.6 to 1.9 eV a molecule (47% to 57% of the mean size). Their spread doesn't show this error, and how it's shared among the steps is unknown.", "A random 162 steps were searched again on PET-MAD alone, about three times as hard and from another seed. In rev-vdW-DF2 its top was over 0.1 eV lower (about 14% of a typical barrier) in 24, and that much higher in 11. Only 10 of the lower ones were converged saddles that lead to the products, and those were at most 0.5 eV lower.", "As a test of the program alone, VASP made r²SCAN+rVV10 single points on the same structures for 1099 steps of smaller fragments without spin. Its barriers differed from our DFT code's by a mean 0.004 eV (0.6% of their mean size), and by at most 0.03."], "outcome": "The top is a saddle that was converged on DFT's forces, with a negative curvature along its mode. DFT relaxations from its two sides gave the structures before and after it. Those could stop at 0.05 eV/Å, so either may be a shelf and no true minimum.", "top_above_the_reactants_eV": {"rev-vdW-DF2": 0.33, "r²SCAN+rVV10": 0.25, "optB88-vdW": 0.42, "RPBE": 0.44, "range": "0.19 eV, 53% of their mean size (0.17 eV without RPBE)"}, "reaction_energy_eV": {"rev-vdW-DF2": -0.04, "r²SCAN+rVV10": -0.25, "optB88-vdW": 0.15, "RPBE": 0.08, "range": "0.40 eV, 308% of their mean size (0.40 eV without RPBE)", "signs": "differ"}, "rates": {"about": "By transition-state theory, at kT/h over the highest in free energy of the top and the two sides, with no tunnelling, diffusion or count of equivalent paths. Where two fragments meet, a constant is per site, and is to be multiplied by both coverages. The adsorbate's atoms vibrate harmonically on a rigid slab, with imaginary modes and those under 50 cm⁻¹ raised to that, which understates the entropy of what is loosely bound.", "°C": [200, 300, 400], "forward": {"rev-vdW-DF2_zero_point_change_to_the_top_eV": -0.02, "rev-vdW-DF2_prefactor_over_the_top_at_300_°C_per_s": "1.7e+12", "log10_rate_constant_per_s": {"rev-vdW-DF2": [8.8, 9.4, 9.9], "r²SCAN+rVV10": [9.7, 10.2, 10.5], "optB88-vdW": [7.9, 8.7, 9.2], "RPBE": [7.7, 8.5, 9.1], "range": [2.0, 1.7, 1.4], "range_without_RPBE": [1.8, 1.5, 1.3]}}, "backward": {"rev-vdW-DF2_zero_point_change_to_the_top_eV": 0.0, "rev-vdW-DF2_prefactor_over_the_top_at_300_°C_per_s": "3.3e+12", "log10_rate_constant_per_s": {"rev-vdW-DF2": [8.6, 9.3, 9.7], "r²SCAN+rVV10": [7.2, 8.1, 8.8], "optB88-vdW": [9.7, 10.2, 10.5], "RPBE": [8.7, 9.4, 9.9], "range": [2.5, 2.1, 1.7], "range_without_RPBE": [2.5, 2.1, 1.7]}}}, "in_rev-vdW-DF2": {"apart": {"Al(C2H5)(EtCp)*": "Al to 2 Al and 2 Ni; C to 1 Al", "Al(C2H5)*": "Al to 2 Al and 2 Ni", "(EtCp)*": "C to 1 Al; C to 1 Ni (×2); C to 1 Al and 1 Ni (×2)"}, "along_the_path": {"before": {"eV_against_the_top_on_the_structures_mesh": -0.27, "parting_Al1–C23_Å": 2.21, "bonded": "Al to 2 Al and 2 Ni"}, "top": {"eV_against_the_top_on_the_structures_mesh": 0.0, "parting_Al1–C23_Å": 3.29, "bonded": "Al to 2 Al and 2 Ni; C to 1 Ni"}, "after": {"eV_against_the_top_on_the_structures_mesh": -0.25, "parting_Al1–C23_Å": 3.68, "bonded": "Al to 2 Al and 2 Ni; C to 1 Ni (×2); C to 1 Al"}}, "at_the_top": {"bonds_to_the_slab_Å": {"Al1–Ni(s)": [2.36, 2.38], "Al1–Al(s)": [2.76, 2.85], "C19–Ni(s)": [2.14]}, "own_bonds_Å": {"Al1–C2": 1.98, "C2–C5": 1.54, "C9–C13": 1.53, "C13–C16": 1.5, "C16–C17": 1.43, "C17–C19": 1.47, "C19–C21": 1.44, "C16–C23": 1.42, "C21–C23": 1.4}, "bader_charge_e": 0.36, "bader_charges_e": {"Al1": 1.52, "C2": -0.68, "C5": 0.03, "C9": 0.03, "C13": 0.04, "C16": -0.09, "C17": -0.24, "C19": -0.18, "C21": -0.08, "C23": -0.08}, "work_function_eV": {"clean": 4.87, "with_it": 4.28}, "d_band_centre_of_the_bonded_atoms_when_clean_eV": -1.54, "largest_move_of_a_slab_atom_Å": 0.16, "wavenumbers_cm-1": "57i 47 54 69 74 91 105 120 126 141 146 163 202 227 232 241 286 329 408 568 575 584 613 616 691 743 764 776 818 852 895 897 928 963 972 974 1024 1039 1054 1055 1160 1175 1197 1207 1237 1275 1314 1331 1363 1368 1390 1395 1412 1439 1443 1445 1452 1456 2790 2914 2923 2926 2950 2953 2977 2980 2986 2988 2996 3015 3118 3135", "structure_Å": "Al1 0.00 0.00 1.77; C2 -0.15 -0.46 3.68; H3 0.13 -1.53 3.74; H4 0.60 0.08 4.28; C5 -1.57 -0.26 4.25; H6 -2.31 -0.82 3.67; H7 -1.64 -0.59 5.30; H8 -1.87 0.80 4.23; C9 3.33 4.72 3.65; H10 3.46 5.46 2.85; H11 4.34 4.42 3.98; H12 2.83 5.22 4.50; C13 2.54 3.50 3.17; H14 2.49 2.74 3.97; H15 3.10 3.02 2.34; C16 1.14 3.82 2.73; C17 0.71 5.00 2.05; H18 1.26 5.95 2.08; C19 -0.76 4.95 1.94; H20 -1.34 5.86 2.16; C21 -1.16 3.70 2.54; H22 -2.19 3.39 2.70; C23 -0.01 3.05 3.01; H24 0.00 2.12 3.58; Al(s) -1.24 1.82 -0.05; Al(s) 1.23 -1.63 -0.09; Ni(s) -1.18 -0.71 -0.15; Ni(s) 1.15 0.91 -0.11; Ni(s) -1.18 4.35 -0.07"}}, "notes": ["Whatever has over nine atoms other than H is in a wider cell than the rest. Each energy is taken against its own cell's clean slab."], "run_times": ["a search for a fragment's poses with the learned potential PET-MAD (136 atoms): 1,260 s on 16 vCPUs (AMD EPYC).", "a search for a step's saddles with the learned potential PET-MAD (136 atoms): 1,647 s on 16 vCPUs (AMD EPYC).", "rev-vdW-DF2 search for a saddle and its ends in our DFT code, with the learned potential PET-MAD choosing the steps (136 atoms): 1,058 s on 16 vCPUs (AMD EPYC).", "rev-vdW-DF2 relaxation of a slab in our DFT code (112 atoms): 39 s on 16 vCPUs (AMD EPYC).", "rev-vdW-DF2 single point on a slab in our DFT code, with a search for lower electronic states, 3 runs (112 to 136 atoms): 30 to 382 s each on 16 vCPUs (AMD EPYC).", "r²SCAN+rVV10 single point on a slab in our DFT code, with a search for lower electronic states, 2 runs (112 to 136 atoms): 181 to 346 s each on 16 vCPUs (AMD EPYC, Intel Xeon).", "optB88-vdW single point on a slab in our DFT code, with a search for lower electronic states, 2 runs (112 to 136 atoms): 49 to 80 s each on 16 vCPUs (AMD EPYC).", "RPBE single point on a slab in our DFT code, with a search for lower electronic states, 2 runs (112 to 136 atoms): 39 to 99 s each on 16 vCPUs (AMD EPYC, Intel Xeon).", "searches for saddles and their ends with a learned potential, and not DFT (136 atoms): 29 s on one shared H100.", "rev-vdW-DF2 force constants of an adsorbate by finite differences in our DFT code, 4 runs (136 atoms): 943 to 3,009 s each on 16 vCPUs (AMD EPYC, Intel Xeon)."]}